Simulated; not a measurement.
{"formula": "SrFe2Al9", "space_group": "P6/mmm", "property": "magnetic moments under pressure", "method": {"name": "r²SCAN, from cells of slightly less and more volume with the shape and atoms relaxed, at 0 K", "program": "dft", "known_error": "In our tests of r²SCAN on three strongly magnetic metals, the net moment's fall with pressure was within 12% of the measured one in two of them, but three times too small in YFe₂, and in 29 crystals whose d ln m/d ln V was 1 or more, another meta-GGA found no magnetic order in half, and typically differed by a factor of two in the rest."}, "notes": ["The remaining notes are on the crystal's structure and ground state.", "r²SCAN can give a metal moments that are too large, or that the real one lacks, and can choose the wrong order."], "values": {"log_moment_slope_with_log_volume": 3.12, "hydrostatic_bulk_modulus_GPa": 81.0}, "structure": {"cell": {"a": 7.952, "c": 3.877}, "sites": [["Sr", "1a", 0, 0, 0], ["Fe", "2c", "1/3", "2/3", 0], ["Al", "3f", 0.5, 0, 0], ["Al", "6m", 0.2152, 0.4304, 0.5]], "relaxed_in": "r²SCAN", "starting_structure": "a calculated one, made by putting other elements into a structure from the Materials Project or the Crystallography Open Database and relaxing it with the learned potential PET-OMat"}, "ground_state": {"method": "r²SCAN", "program": "dft", "energy_above_hull_meV_per_atom": 0, "magnetic_order": "antiferromagnetic"}, "notes_on_the_results": {"notes": ["With 2% less and more volume (steps of 0.02 in ln V), and the shape and atoms relaxed, in the same magnetic order, the pressure changes by +1.69 and −1.55 GPa, which is a bulk modulus of 81.0 GPa. Each 1% of volume changes a by 0.31% and c by 0.39%.", "The integral of the spin density's size, which is 0.28 μB per atom, changes by −6.22% when squeezed and by +6.27% when stretched, so d ln m/d ln V is 3.12."]}, "run_times": {"this_property": ["r²SCAN relaxation in a fixed cell, 7 runs (24 atoms, 7×7×7 k-mesh, spin-polarised): from 13 s (1 step) to 44 s (3 steps) on 16 vCPUs (AMD EPYC), summing to 3.3 min."]}}